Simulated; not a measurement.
{"formula": "Pb15TiO17", "space_group": "Pmm2", "property": "relaxed structure and formation energy", "method": {"name": "r²SCAN+rVV10", "program": "dft", "known_error": "On layered crystals in our tests, it missed measured formation enthalpies by 0.08 eV per atom and volumes by 1.9% on average. Its competing phases and elements may have used any of our builds. Put on one zero, their energies agreed within 0.13 meV per atom in nine of ten, but about one magnetic run in fifty ended in another state."}, "notes": ["A learned potential took the relaxation's first steps, and DFT finished it. No distortion of lower symmetry was looked for, except any that an order of spins or orbitals brings, so the crystal may be unstable against one.", "The values with spin–orbit coupling rest on a further run, with no atom moved. All the others leave it out. In our tests on four compounds of Pb, formation energies lay 0.12 eV per atom below measured enthalpies on average without the coupling, and 0.03 below with it.", "The hull is built from a list of measured and predicted phases of these elements, in the same method. Most of those were relaxed by a learned potential and then loosely by DFT, which in a few left the potential's cell as it was.", "In our tests the cohesive energies of 22 transition metals missed by 0.4 eV per atom on average, and a compound carries its elements' errors in proportion.", "Without spin–orbit coupling, which lowers free atoms of Tl, Pb, Bi and Po, the cohesive energy is too high.", "A label such as Pb1 counts that element's sites, in the structure's order.", "The formation energy is relative to fcc Pb, ω-Ti (lower in r²SCAN+rVV10 than its usual form) and O₂ molecules.", "Our list of phases has no other structure of this formula, so none was compared.", "The relaxed crystal is itself among the listed phases, one from the Materials Project.", "The gap in r²SCAN+rVV10 is typically 20 to 30% too narrow, by our tests."], "caution": "Some of these results are doubtful; see the notes after them.", "structure": {"cell": {"a": 3.824, "b": 32.884, "c": 4.895}, "sites": [["Pb", "1a", 0, 0, 0], ["Pb", "2g", 0, 0.1264, 0], ["Pb", "2g", 0, 0.2527, 1], ["Pb", "2g", 0, 0.3792, 0.9961], ["Pb", "2h", 0.5, 0.0632, 0.5201], ["Pb", "2h", 0.5, 0.1896, 0.5202], ["Pb", "2h", 0.5, 0.3159, 0.52], ["Pb", "2h", 0.5, 0.4425, 0.4988], ["Ti", "1b", 0, 0.5, 0.9132], ["O", "1b", 0, 0.5, 0.2666], ["O", "1c", 0.5, 0, 0.7419], ["O", "1d", 0.5, 0.5, 0.7923], ["O", "2g", 0, 0.0632, 0.7782], ["O", "2g", 0, 0.1895, 0.7782], ["O", "2g", 0, 0.3159, 0.7779], ["O", "2g", 0, 0.444, 0.7815], ["O", "2h", 0.5, 0.1264, 0.742], ["O", "2h", 0.5, 0.2528, 0.742], ["O", "2h", 0.5, 0.379, 0.74]], "relaxed_in": "r²SCAN+rVV10", "before_relaxation": {"source": "a calculated one from the Materials Project", "space_group": "Pmm2", "cell": {"a": 3.855, "b": 32.899, "c": 5.085}, "sites": [["Pb", "1a", 0, 0, 0], ["Pb", "2g", 0, 0.126, 0.0003], ["Pb", "2g", 0, 0.2523, 0.9994], ["Pb", "2g", 0, 0.3792, 0.9921], ["Pb", "2h", 0.5, 0.063, 0.535], ["Pb", "2h", 0.5, 0.1891, 0.5359], ["Pb", "2h", 0.5, 0.3154, 0.5342], ["Pb", "2h", 0.5, 0.4425, 0.5123], ["Ti", "1b", 0, 0.5, 0.9159], ["O", "1b", 0, 0.5, 0.2573], ["O", "1c", 0.5, 0, 0.7524], ["O", "1d", 0.5, 0.5, 0.7968], ["O", "2g", 0, 0.063, 0.7826], ["O", "2g", 0, 0.1891, 0.7838], ["O", "2g", 0, 0.3155, 0.7822], ["O", "2g", 0, 0.4442, 0.7823], ["O", "2h", 0.5, 0.126, 0.7526], ["O", "2h", 0.5, 0.2523, 0.7516], ["O", "2h", 0.5, 0.3788, 0.7456]]}}, "values": {"formation_energy_eV_per_atom": -1.468, "energy_above_hull_meV_per_atom": 5, "cohesive_energy_eV_per_atom": 4.49, "band_gap_eV": 1.53, "density_g_per_cm3": 9.25, "volume_Å3_per_atom": 18.65, "magnetic_order": "none", "formation_energy_with_spin_orbit_eV_per_atom": -1.36, "band_gap_with_spin_orbit_eV": 1.48, "dimensions_of_bonding": 2, "is_polar": true, "nearest_neighbours_Å": {"Ti–O": 1.73, "Pb–O": 2.29}, "neighbours": {"Pb1, Pb2, Pb3, Pb4, Pb5, Pb6 and Pb7": "4 O at 2.29 to 2.38 Å [PbO₄, all to one side, with angles of 75 to 127°]", "Pb8": "6 O (4 at 2.36 to 2.40 and 2 at 2.92 Å)", "Ti": "5 O (1 at 1.73, 2 at 1.95 and 2 at 2.00 Å) [TiO₅ square pyramid]", "O1": "1 Ti at 1.73 Å and 4 Pb at 2.92 Å", "O2, O4, O5, O6, O8, O9 and O10": "4 Pb at 2.29 to 2.40 Å", "O3": "2 Ti at 2.00 Å (146° apart) and 2 Pb at 2.38 Å", "O7": "1 Ti at 1.95 Å and 3 Pb (2 at 2.36 and 1 at 2.38 Å)"}, "shortest_distances_of_other_pairs_Å": {"Pb–Ti": 3.37, "Pb–Pb": 3.66, "Ti–Ti": 3.82}, "lowest_mixture_of_other_formulas": [{"formula": "PbO", "space_group": "P4/nmm", "share_of_atoms": 0.849, "formation_energy_eV_per_atom": -1.271, "structure_is_from": "the Materials Project"}, {"formula": "PbTiO3", "space_group": "P4mm", "share_of_atoms": 0.151, "formation_energy_eV_per_atom": -2.602, "structure_is_from": "the Materials Project"}], "energy_above_that_mixture_meV_per_atom": 5}, "notes_on_the_results": {"notes": ["Through its 4 to 6 O, each Pb shares a face with 0 to 1 Pb, edges with 4 Pb and 0 to 2 Ti, and corners with 3 to 4 Pb (Pb–O–Pb 113 to 134°) and 0 to 2 Ti. Through its 5 O, Ti shares edges with 4 Pb, and corners with 6 Pb and 2 Ti (Ti–O–Ti 146°).", "The strongest bonds, judged by their lengths, form layers, and the shortest contact between those is Pb–O at 2.92 Å.", "No moments survive from a start with parallel spins.", "Whether the band gap is direct is left open, since the calculated cell is nearly 8 copies of a smaller one, whose bands it folds together."]}, "run_times": {"relaxation_and_ground_state": ["The learned potential PET-MAD, first guess at the structure, which DFT may not use (33 atoms): 12 s on 4 vCPUs (Intel Xeon).", "r²SCAN+rVV10 single point, 2 runs (33 atoms): 31 s (20 k-points) and 2.3 min (24 k-points, spin-polarised) on 4 vCPUs (Intel Xeon).", "r²SCAN+rVV10 relaxation (33 atoms, 24 k-points, 9 steps): 6 s on one H100 GPU.", "r²SCAN+rVV10 relaxation, 2 runs (33 atoms, 2 steps): 49 s (24 k-points) and 2.4 min (64 k-points) on 4 vCPUs.", "r²SCAN+rVV10 single point with band energies (33 atoms, 24 k-points, bands at 47 k-points): 51 s on 16 vCPUs (Intel Xeon).", "r²SCAN+rVV10 single point with band energies, 2 runs (33 atoms, 24 k-points): 58 s (bands at 15 k-points) and 94 s (bands at 10 k-points) on 4 vCPUs.", "r²SCAN+rVV10+SOC single point with band energies (33 atoms, 20 k-points, bands at 13 k-points): 60 s on 16 vCPUs (AMD EPYC).", "Together these used 65 vCPU-minutes and 6 s of an H100."]}}